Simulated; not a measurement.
{"formula": "LaZn3Ti4O12", "space_group": "Im-3", "property": "magnetic ordering temperature, exchange couplings and magnons", "method": {"name": "r²SCAN linear response, with a classical Monte Carlo", "program": "The DFT code and UppASD 6.0.2"}, "notes": ["These values belong to the calculated collinear order, which may well not be the real one, and another order would have others.", "The spins are turned slightly, with all the electrons free to relax, and the energy is mapped on E = −Σ J e·e over pairs of unit vectors, so a positive J favours parallel spins.", "The response leaves out the U with which the crystal was relaxed.", "The Curie–Weiss temperature is much rougher than an ordering temperature, and can have the wrong sign where couplings compete.", "A coupling's neighbours are the number of such pairs that an atom of its first site has, on average.", "The remaining notes are on the crystal's structure and ground state.", "r²SCAN+U can choose the wrong magnetic order, or give one to a crystal that really has none."], "caution": "Some of these results are doubtful; see the notes after them.", "values": {"curie_temperature_K": null, "mean_field_temperature_K": 116, "curie_weiss_temperature_K": 116, "model_keeps_the_order": true, "magnon_bandwidth_meV": 553, "mean_spins_with_what_they_induce_μB": {"Ti": 0.21}, "chief_couplings": [{"pair": "Ti–Ti", "distance_Å": 3.76, "neighbours": 6, "J_meV": 6.24}, {"pair": "Ti–Ti", "distance_Å": 5.31, "neighbours": 12, "J_meV": 0.24}, {"pair": "Ti–Ti", "distance_Å": 6.51, "neighbours": 8, "J_meV": -0.85}, {"pair": "Ti–Ti", "distance_Å": 8.4, "neighbours": 12, "J_meV": -0.16}, {"pair": "Ti–Ti", "distance_Å": 8.4, "neighbours": 12, "J_meV": -0.02}, {"pair": "Ti–Ti", "distance_Å": 11.27, "neighbours": 6, "J_meV": -0.36}, {"pair": "Ti–Ti", "distance_Å": 11.27, "neighbours": 24, "J_meV": 0.07}]}, "structure": {"cell": {"a": 7.513}, "sites": [["La", "2a", 0, 0, 0], ["Zn", "6b", 0, 0.5, 0.5], ["Ti", "8c", 0.25, 0.25, 0.25], ["O", "24g", 0, 0.1827, 0.3005]], "relaxed_in": "r²SCAN+U (U = 1.4 eV on Ti)", "starting_structure": "a calculated one from the Open Quantum Materials Database"}, "ground_state": {"method": "r²SCAN+U", "program": "dft", "energy_above_hull_meV_per_atom": 60, "magnetic_order": "ferromagnetic"}, "notes_on_the_results": {"notes": ["No d or f shell in it has a moment of over 0.25 μB, so the model takes the atoms with the largest moments for its spins. Such moments needn't act as rigid spins, so its temperatures may be far off.", "An oxide or a halide without a gap is often a false metal, whose couplings can be far from the real crystal's.", "In this calculation it is a metal.", "All of one atom's couplings add up to: Ti +29.9 meV. The model fades them out between 12 and 24 Å, and each sum is of the faded ones, though the chief couplings are given whole.", "This order isn't quite stable in the model, but cooling it in UppASD finds nothing that is lower by a thousandth of its energy.", "In a classical Monte Carlo (UppASD) it orders at 52 K, against 116 K in mean field. In two directions or three the order has next to no stiffness against a slow twist, since its couplings are weak there, or cancel. The Monte Carlo's figure then rests on what little holds the order together, and on the shape of the sample that was simulated, so it isn't given as a value. Whether and where the real crystal orders would also depend on quantum fluctuations and on the anisotropy, which is left out.", "The magnons are from linear spin-wave theory without anisotropy, and the long waves depend too much on distant couplings to be settled. The higher magnons would be broadened by the electrons' spin flips. The model holds these small moments at a fixed size, so its magnons may be far off.", "The response is on a k-mesh of 512 points, with a smearing of 0.1 eV.", "A metal's distant couplings converge slowly. In our test on 142 metals of up to 16 atoms, by the force theorem, a k-mesh 1.5 times as fine, with the couplings faded out by 36 Å, changed the mean-field temperature by a median 1%. It changed those stiffnesses and magnon speeds that we would give as values by a median 3%, and one in ten by over 14%, and it reversed the order's stability against small turns in 9 of the metals.", "The remaining notes are on the crystal's structure and ground state.", "The Ti ions lie on a symmetry axis and, by a rough count from the net moment, may have their d level partly filled, and no run started from a Jahn–Teller distortion that alternates from ion to ion. So r²SCAN+U could have missed a gap that needs such a distortion, or an order of the orbitals or charges.", "The ground state's Fermi level lies about 0.8 eV above a gap of about 2.1 eV, with 1 electron between them for every 20 atoms.", "The crystal comes out as a metal with its U, which suits insulators: a U favours moments, and an order of charges or orbitals that would open a gap can be missed."]}, "run_times": {"this_property": ["r²SCAN single point (20 atoms, 4×4×4 k-mesh, spin-polarised, light settings): 29 s on 4 vCPUs (Intel Xeon).", "r²SCAN single point with exchange couplings (20 atoms, 8×8×8 k-mesh, spin-polarised): 9.1 min on 8 vCPUs (Intel Xeon).", "UppASD, classical Heisenberg Monte Carlo temperature scan with the model's ground state and spin waves (4 spins and 2,088 couplings per cell, supercells of some thousands of spins): 6.8 min on 2 vCPUs (AMD EPYC).", "Together these used 88 vCPU-minutes."]}}